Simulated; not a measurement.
{"formula": "V2O5", "space_group": "Cc", "property": "point defect", "of": {"defect": "Ti on V's site", "site": ["V", "4a", 0.2024, 0.2708, 0.7061]}, "method": {"name": "HSE06 supercell at one k-point, with the atoms held where r²SCAN left them after a search in PBEsol, and corrected for its size", "program": "VASP 6.6.1, with our DFT code for the band gap and the permittivities, and pydefect 0.10.1 for the correction"}, "notes": ["VASP then ran HSE06 on five of the defect's structures and on the perfect cell, with the atoms held. Those are the states that were stable in r²SCAN or might become so, with any other spin that lay lowest in PBEsol but that neither of the two could hold, and the hybrid hasn't tested any other charge. The valence-band top is the perfect cell's highest level, moved by r²SCAN's step from its k-point to the true top, and the gap of 3.0 eV is HSE06's by our DFT code.", "The remaining notes are on the crystal's structure and ground state.", "The gap in r²SCAN is typically 20 to 30% too narrow, by our tests."], "caution": "Some of these results are doubtful; see the notes after them.", "structure": {"cell": {"a": 7.603, "b": 7.31, "c": 7.568, "beta": 116.41}, "sites": [["V", "4a", 0, 0.1266, 0], ["V", "4a", 0.2024, 0.2708, 0.7061], ["O", "4a", 0.1191, 0.2632, 0.9038], ["O", "4a", 0.1623, -0.0197, 0.1732], ["O", "4a", 0.3306, 0.5039, 0.3222], ["O", "4a", 0.3906, 0.245, 0.6119], ["O", "4a", 0.5167, 0.1575, 0.0203]], "relaxed_in": "r²SCAN", "starting_structure": "a calculated one from the Open Quantum Materials Database"}, "values": {"stable_charges": null, "transition_levels": null}, "ground_state": {"method": "r²SCAN", "program": "our DFT code", "energy_above_hull_meV_per_atom": 15, "magnetic_order": "none"}, "notes_on_the_results": {"notes": ["Charges from +3 to −1 were calculated, in a supercell of 70 atoms whose images lie 10.5 Å apart. There, at one mean-value k-point, away from Γ, VASP relaxed 16 defect structures with PBEsol, and then, with r²SCAN, the best at each charge that the defect held. A relaxation stops, often at its first step in the second functional, once it is predicted to gain under 4 meV more in the first or 8 meV in the second, and that gain is counted. One that runs out of steps may have up to 50 meV left. The size correction (after Kumagai and Oba) uses a static permittivity of 16 to 34 by axis. Of two sites it is on the one that is lowest at a charge of −1, by 0.22 eV in PBEsol. Its other charges were started only there, and on another site its levels may differ.", "Its levels in HSE06 aren't settled, since not every run finished soundly.", "Counting from the valence-band top, the study from r²SCAN's energies, in the same gap, has (+2/+1) at 1.24 eV; (+1/−1) at 1.25 eV.", "These further numbers aren't settled. By HSE06's own states, at +2, +1, 0 and −1, (+2/+1) lies 1.31 eV above the valence-band top, and (+1/−1) lies 1.33 eV above the valence-band top.", "The remaining notes are on the crystal's structure and ground state.", "The crystal lies 15 meV per atom above another structure of this formula, one from our own calculations in space group P4/n."], "on_the_method": {"known_error": "Only two deep acceptors' levels were checked, which were 0.06 and 0.13 eV deeper than measured."}}, "run_times": {"this_property": ["Our DFT code, r²SCAN single point (14 atoms, 63 k-points): 11 s on 4 vCPUs (AMD EPYC).", "Our DFT code, HSE06 single point with band energies (14 atoms, 63 k-points, bands at 2 k-points): 73 s on 16 vCPUs (AMD EPYC).", "Our DFT code, r²SCAN single point with band energies (14 atoms, 96 k-points, bands at 4 k-points): 15 s on 4 vCPUs (AMD EPYC).", "Our DFT code, r²SCAN DFPT Γ-point phonons, permittivity and Born charges with their ground state (14 atoms, 100 k-points, further k-points of its own for the field's response): 50 s on 16 vCPUs (AMD EPYC).", "pydefect, finite-size charge corrections, 20 runs: 2 to 3 s each on 4 vCPUs, summing to 42 s.", "Its runs, timed or not, include those on the perfect crystal, and the semilocal search for the defect's structures."]}}